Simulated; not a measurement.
{"formula": "YCu2", "space_group": "Imma", "property": "the elastic constants, and the bulk, shear and Young's moduli", "method": {"name": "small strains, starting from the crystal as relaxed in PBE", "program": "our DFT code", "run_in": "PBE", "as_run": ["Our DFT code strained the relaxed crystal, in PBE."], "in_general": "The cell is strained slightly along each independent direction, its atoms are relaxed, and the elastic constants are read from the stresses, in the ground state's own method and magnetic order. The moduli are Hill's means for a dense polycrystal at 0 K. They say how a perfect crystal gives at first, and nothing of when it yields or breaks. Our DFT code, VASP or ABINIT gives the forces and stresses, and our own scripts fit the constants to them. Outside our DFT code they also relax the atoms, and they correct VASP's stress for its cutoff."}, "notes": ["Our DFT code strained the relaxed crystal, in PBE."], "values": {"bulk_modulus_in_GPa": 81, "shear_modulus_in_GPa": 21, "Young's_modulus_in_GPa": 58}, "structure": {"cell": {"a": 4.282, "b": 6.875, "c": 7.369}, "sites": [["Y", "4e", 0, 0.25, 0.0421], ["Cu", "8h", 0, 0.0495, 0.6648]], "relaxed_in": "PBE", "starting_structure": "a measured one from the Crystallography Open Database"}, "notes_on_the_results": {"notes": ["Elastic constants in GPa (atoms relaxed under strains of about 2%, x along a and y in the plane of a and b): C₁₁ = 127, C₁₂ = 57.3, C₁₃ = 86.3, C₂₂ = 103, C₂₃ = 53.0, C₃₃ = 120, C₄₄ = 15.2, C₅₅ = 28.1, C₆₆ = 16.0.", "A polycrystal, by Hill's mean: bulk modulus 81.0 GPa, shear modulus 21.1 GPa, Young's modulus 58.2 GPa, Poisson's ratio 0.38."]}, "run_times": {"this_calculation": ["Our DFT code, PBE relaxation in a fixed cell for the elastic constants, 6 runs (6 atoms, 16×16×16 k-mesh): from 60 s (3 steps) to 3.0 min (4 steps) on 16 vCPUs, summing to 12 min."]}}